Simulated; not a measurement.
{"material": "bilayer TaFeSe₃", "family": "van der Waals bilayers", "design": {"layer": "TaFeSe3"}, "joint": "bilayer TaFeSe₃", "method": "Two layers in vacuum, at 0 K, with their atoms and lattice relaxed in r²SCAN+rVV10 (PAW, 500 eV, and 700 eV for the lattice). They are also pressed up to 1.2 Å closer and relaxed again, and the lower minimum is kept. Stiffnesses are those between the layers' centres of mass, with each plane of atoms free to move as a whole, and that for shear is the mean of two directions. The parted layers keep the joint's lattice. Where a crystal has two unlike gaps that alternate, only one is calculated. What is given for one layer is the bottom one's, and the top one may differ. A gap under 0.05 eV is given as 0. None is given unless r²SCAN+rVV10's runs agree in each atom's moment and in the direct gap at the zone's centre, and HSE06 keeps the atoms' spins. The starting order of the spins was picked from collinear starts in one layer, in its own cell and three cells of twice the area, by single points in r²SCAN+rVV10. It needn't be the lowest, or the real crystal's. Another order replaces parallel spins, and a larger cell the layer's own, only if it is over 10 meV lower for each magnetic atom. No other spin state of the atoms, noncollinear order, order between the layers, stacking or charge-density wave is sought. The band gaps weren't checked against measurements.", "check_against_measurements": {"summary": "Against the shear modes of few-layer graphene, hBN and 18 stacks of chalcogenides, measured by Raman scattering or pump and probe, the mean shear stiffness was 38% off in a change between two of them, and it met the check's bar only without Bi₂Te₃ (Zhao et al., 2014), which had been set aside beforehand. It was too low in every case, and by 26 to 62% in the tellurides, among them MnBi₂Te₄ (Bartram et al., 2022), the only magnet or ternary, and one crystal's softer direction was threefold off (Froehlicher et al., 2017). Against breathing modes the normal stiffness was too low in 17 of 20 crystals, and most of its error is from Bi₂Te₃ and MnBi₂Te₄, whose measurements others contradict. The gap was 0.15 Å wider on average than 26 bulk crystals' (Crystallography Open Database), or 0.08 Å without the four whose outermost atoms are pnictogens. The work of separation missed its bar, and at 0.19 J/m² off in a change did no better than predicting none.", "properties": {"shear stiffness": {"bar": "met", "least_change_taken_as_resolved": "40%"}, "normal stiffness": {"bar": "missed, with an error in a change of 76% on all 20 crystals, against a bar of 28%, and 104% for predicting no change", "least_change_taken_as_resolved": "80%"}, "gap between the layers": {"bar": "missed, with an error in a change of 0.33 Å, against a bar of 0.15, and 0.64 for predicting no change", "least_change_taken_as_resolved": "0.35 Å"}}, "failed": {"work of separation": "an error in a change of 0.19 J/m², against a bar of 0.10 and 0.19 for predicting no change"}}, "caution": "Some of these results are doubtful; see the notes after them.", "start": "The layers began as they lie in a library's structure of the crystal, which a learned potential had relaxed, or had left as listed if it hardly moved it. The library doesn't list that structure as measured. Their gap began at 3.02 Å. Once relaxed, they were pressed 1.2 Å closer and relaxed again, which led to the same energy, within 0.002 J/m².", "spins": "Each layer of the joint began with 1 of its 2 magnetic atoms reversed. In the relaxed bilayer the magnetic atoms' moments, by Hirshfeld's division, have sizes of 2.70 μB on Fe. The cell's net moment is 0.00 μB.", "k_mesh": [15, 6], "values": {"normal_stiffness_GPa_per_nm": 57.2, "breathing_mode_per_cm": 26.6, "breathing_mode_share_of_rigid_motion": 1.0, "shear_stiffness_GPa_per_nm": 19.0, "shear_modes_per_cm": [15.3, 15.4], "gap_between_outermost_nuclei_angstrom": 2.28, "nearest_atoms": "Se–Se", "nearest_distance_angstrom": 3.63, "work_of_separation_J_per_m2": 0.313, "rigid_pull_angstrom_and_J_per_m2": [[-0.359, 0.0554], [-0.179, 0.0115], [0.001, 0.0], [0.181, 0.0082], [0.361, 0.0275], [0.541, 0.0522], [0.721, 0.0787], [0.901, 0.1047], [1.081, 0.129]], "one_layer_as_it_lies_in_the_joint": {"method": "HSE06 without spin–orbit coupling; so small a gap may close between the mesh's points", "band_gap_eV": 0.29}, "bilayer": {"method": "HSE06 without spin–orbit coupling; so small a gap may close between the mesh's points", "band_gap_eV": 0.22}}, "structure_before_relaxing": {"lattice_angstrom": [[3.4388, 0.0, 0.0], [0.0, 9.9129, 0.0], [0.0, 0.0, 25.92]], "symbols": ["Fe", "Fe", "Ta", "Se", "Se", "Se", "Se", "Ta", "Se", "Se", "Fe", "Fe", "Ta", "Se", "Se", "Se", "Se", "Ta", "Se", "Se"], "positions_angstrom": [[2.579, 8.956, 9.292], [0.86, 0.957, 9.683], [0.86, 6.708, 9.331], [0.86, 8.789, 10.967], [2.579, 1.123, 8.008], [2.579, 7.339, 7.525], [0.86, 2.574, 11.45], [2.579, 3.205, 9.644], [2.579, 5.564, 10.957], [0.86, 4.349, 8.018], [2.579, 1.801, 16.237], [0.86, 3.714, 16.628], [0.86, 9.466, 16.276], [0.86, 1.634, 17.912], [2.579, 3.881, 14.953], [2.579, 0.184, 14.47], [0.86, 5.331, 18.395], [2.579, 5.962, 16.589], [2.579, 8.321, 17.902], [0.86, 7.107, 14.963]], "layer": [0, 0, 0, 0, 0, 0, 0, 0, 0, 0, 1, 1, 1, 1, 1, 1, 1, 1, 1, 1], "starting_moments_muB": [3.5, -3.5, 0.0, 0.0, 0.0, 0.0, 0.0, 0.0, 0.0, 0.0, 3.5, -3.5, 0.0, 0.0, 0.0, 0.0, 0.0, 0.0, 0.0, 0.0]}, "structure": {"lattice_angstrom": [[3.5127, 0.0, 0.0], [0.0, 9.863, 0.0], [0.0, 0.0, 25.92]], "symbols": ["Fe", "Fe", "Ta", "Se", "Se", "Se", "Se", "Ta", "Se", "Se", "Fe", "Fe", "Ta", "Se", "Se", "Se", "Se", "Ta", "Se", "Se"], "positions_angstrom": [[2.635, 8.674, 9.535], [0.878, 0.927, 10.039], [0.878, 6.55, 9.548], [0.878, 8.628, 11.186], [2.635, 0.974, 8.388], [2.635, 7.124, 7.752], [0.878, 2.481, 11.819], [2.635, 3.054, 10.033], [2.635, 5.471, 11.179], [0.878, 4.138, 8.407], [2.635, 1.817, 15.88], [0.878, 3.932, 16.384], [0.878, 9.553, 15.886], [0.878, 1.769, 17.531], [2.635, 3.979, 14.733], [2.635, 0.263, 14.1], [0.878, 5.483, 18.167], [2.635, 6.056, 16.371], [2.635, 8.469, 17.512], [0.878, 7.136, 14.74]], "layer": [0, 0, 0, 0, 0, 0, 0, 0, 0, 0, 1, 1, 1, 1, 1, 1, 1, 1, 1, 1], "moments_muB": [2.7, -2.7, -0.37, 0.03, -0.03, 0.01, -0.01, 0.37, 0.01, -0.01, 2.7, -2.7, -0.37, 0.03, -0.03, 0.01, -0.01, 0.37, 0.01, -0.01]}, "notes_on_the_results": {"warnings": ["The band gaps are those of this static order of the spins, and the bilayer's can depend strongly on the order between its layers. r²SCAN and HSE06 can give ordered moments, and with them a gap, to a crystal that is really a metal. Here r²SCAN+rVV10 itself has a gap of only 0.08 eV, and HSE06 opens the rest."]}, "run_times": ["r²SCAN+rVV10 relaxation of the lattice in the DFT code, 2 runs (20 atoms): 610 to 1,235 s each on 32 vCPUs (Intel Xeon).", "r²SCAN+rVV10 relaxation, 3 runs (10 to 20 atoms): 25 to 97 s each on 32 vCPUs (AMD EPYC, Intel Xeon).", "r²SCAN+rVV10 single points, 102 runs (20 atoms): 26 to 210 s each on 32 vCPUs (AMD EPYC, Intel Xeon).", "r²SCAN+rVV10 and HSE06 band edges (10 atoms): 291 s on 16 vCPUs (Intel Xeon).", "r²SCAN+rVV10 and HSE06 band edges (20 atoms): 1,518 s on 32 vCPUs (Intel Xeon)."]}